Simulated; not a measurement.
{"formula": "Cs3CaGe2Cl9", "space_group": "P-3m1", "property": "electric field gradients and quadrupole couplings", "method": {"name": "r²SCAN+rVV10", "program": "dft", "known_error": "In our tests on 74 crystals, 83 quadrupole couplings of various elements lay typically 10% from the measured ones, and within 25% four times in five, though small ones can be far off."}, "notes": ["The gradients are for atoms at rest. Vzz is the tensor's principal value of largest size. A coupling is the size of eQVzz/h, for the isotope's tabulated quadrupole moment Q (Stone, IAEA, INDC(NDS)-0833, 2021). A site's number counts its element's sites in the structure's order.", "The remaining notes are on the crystal's structure and ground state.", "The gap of a halide in r²SCAN+rVV10 is typically 25 to 35% too narrow, by our tests."], "values": {"sites": {"Cs1": {"Vzz_1e21_V_per_m2": 0.176, "asymmetry": 0.0, "isotope": "133Cs", "quadrupole_coupling_size_MHz": 0.015, "highest_NQR_line_MHz": 0.003}, "Cs2": {"Vzz_1e21_V_per_m2": -0.079, "asymmetry": 0.0, "isotope": "133Cs", "quadrupole_coupling_size_MHz": 0.0066, "highest_NQR_line_MHz": 0.0014}, "Ca": {"Vzz_1e21_V_per_m2": -0.029, "asymmetry": 0.0, "isotope": "43Ca", "quadrupole_coupling_size_MHz": 0.028, "highest_NQR_line_MHz": 0.006}, "Ge": {"Vzz_1e21_V_per_m2": 0.111, "asymmetry": 0.0, "isotope": "73Ge", "quadrupole_coupling_size_MHz": 0.525, "highest_NQR_line_MHz": 0.087}, "Cl1": {"Vzz_1e21_V_per_m2": 12.6, "asymmetry": 0.0, "Vzz_axis": "towards a neighbouring Ge", "isotope": "35Cl", "quadrupole_coupling_size_MHz": 25.0, "highest_NQR_line_MHz": 12.5}, "Cl2": {"Vzz_1e21_V_per_m2": 7.76, "asymmetry": 0.0, "Vzz_axis": "along its bonds to Ca and Ge", "isotope": "35Cl", "quadrupole_coupling_size_MHz": 15.3, "highest_NQR_line_MHz": 7.66}}}, "structure": {"cell": {"a": 7.484, "c": 9.166}, "sites": [["Cs", "1a", 0, 0, 0], ["Cs", "2d", "1/3", "2/3", 0.3319], ["Ca", "1b", 0, 0, 0.5], ["Ge", "2d", "1/3", "2/3", 0.8378], ["Cl", "3e", 0.5, 0, 0], ["Cl", "6i", 0.1689, 0.8311, 0.6695]], "relaxed_in": "r²SCAN+rVV10", "starting_structure": "a calculated one from the Alexandria database"}, "ground_state": {"method": "r²SCAN+rVV10", "program": "dft", "energy_above_hull_meV_per_atom": 28, "magnetic_order": "none"}, "notes_on_the_results": {"notes": ["By Löwdin's projections, Cl1's p orbital along the axis of Vzz holds 1.63 electrons, and the two across it 1.88 each on average; Cl2's p orbital along the axis of Vzz holds 1.72 electrons, and the two across it 1.87 each on average. These counts move charge from anions to cations, so they compare only between sites with like neighbours, and to about 0.03 electron. In our tests such counts followed large changes of a gradient, but not always those of about 10%."]}, "run_times": {"this_property": ["r²SCAN+rVV10 single point with electric field gradients (15 atoms, 100 k-points): 37 s on 4 vCPUs (Intel Xeon).", "r²SCAN+rVV10 single point (15 atoms, 100 k-points): 50 s on 4 vCPUs (Intel Xeon).", "Together these used 5.8 vCPU-minutes."]}}